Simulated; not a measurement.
{"molecule": "AlMe3(NH3)", "what": "The cross section and rate for the ionisation of amminetrimethylaluminium by electrons, with its polarisability, in the gas", "formula": "C3H12AlN", "ligands": {"Me": "methyl", "NH3": "ammine"}, "about": "Each species is calculated as one molecule in vacuum, in its lowest form found. Molecules are chosen to fill series, and some have never been made.", "series": ["The ions of MMe3(NH3), in the gas", "The ions of Al(NH3)X3, in the gas", "The ions of AlMe3L (L neutral), in the gas", "The ions of AlMeₙ(NH3), in the gas"], "method": {"structure": "The lowest form found of the neutral, a singlet, from starts that the learned potential OrbMol-v2 proposed. It was relaxed in ωB97X-D3(BJ), in PySCF.", "cross_section": "The binary-encounter-Bethe (BEB) model of Kim and Rudd (Phys. Rev. A 50, 3954), a formula with no fitted constant, on the binding and kinetic energies of Hartree–Fock orbitals from PySCF 2.15.1. Those are in def2-TZVP. The level with the largest share (98%) of the orbital that ωB97X-D3(BJ)'s ion lacks is moved to ωB97M-V's vertical ionisation energy, as is any that lies above that, and the others keep Hartree–Fock's energies, which are often too deep. The rates depend strongly on those levels, so they're rougher than the peak. It's the total over all the ions that a collision gives, but leaves out excitation followed by autoionisation. Orbitals of like energies are listed together. Atoms beyond Ne have that basis uncontracted, and SBKJC core potentials, after Huo and Kim (Chem. Phys. Lett. 319, 576). Ionisation from those cores is left out.", "on_G₀W₀'s_levels": "The same sum, on ωB97X-D3(BJ)'s orbitals in that basis, with their binding energies from PySCF's G₀W₀ (density-fitted, by analytic continuation), and with no level moved. Each estimates a band of the photoelectron spectrum, without spin–orbit coupling, though beyond about 20 eV a real band often breaks up into satellites. Levels that DFT puts deeper than 40 eV only keep DFT's energies, and are marked so. A level's make-up is Löwdin's, in the free atoms' orbitals.", "dipole_and_polarisability": "ωB97M-V without its VV10 term, in PySCF, with all electrons in x2c-TZVPPall and diffuse functions. The polarisability is the electronic part alone, from the dipole in small static fields."}, "checks_against_measurements": ["On 13 measured peak cross sections of main-group molecules (etchants, CO2 and halides of Si, Ga, Ge and Sn), BEB on Hartree–Fock's levels is off by a mean of 1.54 Å² (20.6%), and it misses the limits that were set beforehand (20% in values, 50% in their differences, and 85% of those with the right sign). Its mean signed error is -9.8%, and its largest is 3.71 Å². Its differences between related molecules are 38% off, and 10 of the 11 that are clearly not zero have the right sign. On those 13, BEB on G₀W₀'s levels is off by 22.7%, and misses the limits too. On 7 more (alcohols, oxides of nitrogen and C2H2), which are too few to judge, the two are off by 12.5% and 20.6%, or 16.1% and 19.5% with a rough value for SiMe4.", "The rates, and the cross sections away from the peak, aren't checked.", "On 240 measured photoelectron bands up to 20 eV, of 50 small closed-shell molecules with no metal (matched in order), G₀W₀ is off by a mean of 0.24 eV (1.6%) and at most 1.0 eV, which passes the limit of 3% that was set beforehand. On 58 measured first bands of closed shells, many with heavy atoms, G₀W₀ is off by a mean of 0.15 eV (1.3%) and at most 0.5 eV, which passes the limit of 3% that was set beforehand. Radicals' aren't checked.", "On 16 measured polarisabilities (of hydrides, halides, three metallocenes and OsO4), ωB97M-V is off by a mean of 0.31 Å³ (3.6%), which passes the limit of 6% that was set beforehand, as do its trends. It had no case like this one, so this counts as unchecked."], "vertical_ionisation_energy_eV": {"ωB97M-V": 8.97, "PBE0-D3(BJ)": 8.67, "r²SCAN-D4": 8.49, "B2GP-PLYP-D3(BJ)": 8.94, "CCSD(T)": 9.11}, "Hartree–Fock_orbitals_[binding_eV,kinetic_eV,electrons]": [[9.9, 27.6, 4, "moved to the ionisation energy"], [12.1, 27.9, 2], [13.5, 25.2, 6], [13.9, 23.7, 6], [16.2, 34.3, 2], [19.5, 36.2, 4], [24.0, 31.6, 6], [33.5, 49.1, 2], [303.6, 435.9, 6], [425.2, 601.8, 2]], "BEB_cross_section_Å²": {"10 eV": 0.386, "12 eV": 1.15, "15 eV": 2.92, "20 eV": 6.6, "30 eV": 11.6, "50 eV": 15.4, "70 eV": 16.0, "100 eV": 15.3, "200 eV": 11.8, "500 eV": 6.76, "1000 eV": 4.06}, "its_peak": {"eV": 68, "Å²": 16.0}, "BEB_rate_coefficient_for_Maxwellian_electrons_m³_per_s": {"kT = 2 eV": {"value": 6e-16, "with_the_methods'_highest_and_lowest_ionisation_energies": [5.6e-16, 8e-16]}, "kT = 3 eV": {"value": 4.2e-15, "with_the_methods'_highest_and_lowest_ionisation_energies": [4e-15, 5.1e-15]}, "kT = 5 eV": {"value": 2.5e-14, "with_the_methods'_highest_and_lowest_ionisation_energies": [2.4e-14, 2.8e-14]}, "kT = 10 eV": {"value": 1.2e-13, "with_the_methods'_highest_and_lowest_ionisation_energies": [1.2e-13, 1.3e-13]}}, "on_G₀W₀'s_levels": {"G₀W₀_levels_[binding_eV,kinetic_eV,electrons,make-up]": [[9.3, 28.3, 4, "77% C 2p"], [11.3, 29.8, 2, "56% C 2p"], [12.9, 25.8, 6, "58% C 2p, 40% H 1s"], [13.2, 24.0, 6, "58% C 2p, 37% H 1s"], [14.9, 33.3, 2, "65% N 2p"], [18.6, 36.9, 4, "66% N 2p, 31% H 1s"], [21.1, 32.3, 6, "50% C 2s, 39% H 1s"], [29.7, 49.9, 2, "60% N 2s, 33% H 1s"], [277.8, 435.5, 6, "99% C 1s", "DFT's"], [393.9, 601.4, 2, "100% N 1s", "DFT's"]], "BEB_cross_section_Å²": {"10 eV": 0.241, "12 eV": 1.01, "15 eV": 3.17, "20 eV": 7.14, "30 eV": 12.6, "50 eV": 16.6, "70 eV": 17.1, "100 eV": 16.3, "200 eV": 12.5, "500 eV": 7.14, "1000 eV": 4.28}, "its_peak": {"eV": 67, "Å²": 17.1}, "BEB_rate_coefficient_for_Maxwellian_electrons_m³_per_s": {"kT = 2 eV": 5.6e-16, "kT = 3 eV": 4.3e-15, "kT = 5 eV": 2.6e-14, "kT = 10 eV": 1.3e-13}, "agreement": "Its first level, at 9.28 eV, is 3% above ωB97M-V's vertical ionisation energy. Its peak is 7% above that on Hartree–Fock's levels, and its rate at kT = 3 eV is 1% above theirs."}, "in_ωB97M-V": {"dipole_moment_D": 4.84, "mean_polarisability_Å³": 11.8}, "atoms_in_ωB97X-D3(BJ)_Å": "Al 0.000 0.000 0.000; C 1.357 -1.143 -0.875; H 1.499 -2.086 -0.318; H 1.077 -1.433 -1.904; H 2.354 -0.666 -0.929; C -1.893 -0.548 -0.174; H -2.602 0.239 0.141; H -2.110 -1.428 0.458; H -2.164 -0.838 -1.206; C 0.528 0.909 1.676; H 1.526 1.382 1.614; H -0.187 1.693 1.986; H 0.580 0.193 2.515; N 0.016 1.625 -1.300; H -0.237 1.337 -2.241; H 0.939 2.048 -1.338; H -0.645 2.335 -0.999", "run_times": ["ωB97X-D3(BJ) relaxations of a neutral species, with its vibrations, and its single points in four functionals and with spin–orbit coupling, and its ions at that structure, its Hartree–Fock orbitals and its dipole in small fields, in PySCF (17 atoms): 481 s on 4 vCPUs (Intel Xeon).", "ωB97X-D3(BJ) single points of a neutral and its cation, with the neutral's Hartree–Fock orbitals and G0W0 levels, in PySCF (17 atoms): 72 s on 4 vCPUs (Intel Xeon)."]}